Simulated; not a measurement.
{"formula": "LaCeO2I2", "space_group": "P4mm", "property": "relaxed structure and formation energy", "method": {"name": "r²SCAN+rVV10", "program": "dft", "known_error": "On layered crystals in our tests, it missed measured formation enthalpies by 0.08 eV per atom and volumes by 1.9% on average. Its competing phases and elements may have used any of our builds. Put on one zero, their energies agreed within 0.13 meV per atom in nine of ten, but about one magnetic run in fifty ended in another state."}, "notes": ["A learned potential took the relaxation's first steps, and DFT finished it. No distortion of lower symmetry was looked for, except any that an order of spins or orbitals brings, so the crystal may be unstable against one.", "The values with spin–orbit coupling rest on a further run, with no atom moved and the spins started along c. All the others leave it out.", "The hull is built from a list of measured and predicted phases of these elements, in the same method. Most of those were relaxed by a learned potential and then loosely by DFT, which in a few left the potential's cell as it was.", "A label such as I1 counts that element's sites, in the structure's order.", "Our list of phases has no other structure of this formula, so none was compared.", "r²SCAN leaves the 4f electron of trivalent Ce at the Fermi level, which can make an insulator a metal. A partly filled 4f shell has several states in r²SCAN, and a calculation can end in one that is up to 0.1 eV per atom above the lowest.", "Beside the open 4f shell of trivalent Ce, Eu or Yb, the gap in r²SCAN+rVV10 usually opens at the 4f levels, and was 4 to 8 times too narrow in our tests on five oxides.", "r²SCAN+rVV10 can choose the wrong magnetic order, or give one to a crystal that really has none.", "The moment on Ce is the spin alone, without the orbital moment, which opposes the spin and is usually larger."], "caution": "Some of these results are doubtful; see the notes after them.", "values": {"formation_energy_eV_per_atom": -3.047, "energy_above_hull_meV_per_atom": 1, "cohesive_energy_eV_per_atom": 5.91, "band_gap_eV": 0.67, "gap_is_direct": true, "least_direct_gap_eV": 0.67, "density_g_per_cm3": 6.02, "volume_Å3_per_atom": 25.95, "magnetic_order": "ferromagnetic", "kind_of_order_is_decided_in_this_method": false, "net_moment_μB_per_formula_unit": 1.0, "formation_energy_with_spin_orbit_eV_per_atom": -3.038, "band_gap_with_spin_orbit_eV": 0.65, "dimensions_of_bonding": 2, "is_polar": true, "nearest_neighbours_Å": {"Ce–O": 2.37, "La–O": 2.39, "Ce–I": 3.46, "La–I": 3.47}, "neighbours": {"La": "4 O at 2.39 Å and 4 I at 3.47 Å [LaO₄I₄ square antiprism; 1 more I at 4.21 Å]", "Ce": "4 O at 2.37 Å and 4 I at 3.46 Å [CeO₄I₄ square antiprism; 1 more I at 4.22 Å]", "O": "2 Ce at 2.37 Å and 2 La at 2.39 Å", "I1": "4 Ce at 3.46 Å", "I2": "4 La at 3.47 Å"}, "shortest_distances_of_other_pairs_Å": {"La–Ce": 3.75}, "lowest_mixture_of_other_formulas": [{"formula": "CeOI", "space_group": "P4/nmm", "share_of_atoms": 0.5, "formation_energy_eV_per_atom": -2.994, "structure_is_by_analogy": true}, {"formula": "LaOI", "space_group": "P4/nmm", "share_of_atoms": 0.5, "formation_energy_eV_per_atom": -3.103, "structure_is_from": "the Materials Project"}], "energy_above_that_mixture_meV_per_atom": 1}, "structure": {"cell": {"a": 4.131, "c": 9.124}, "sites": [["La", "1a", 0, 0, 0], ["Ce", "1b", 0.5, 0.5, 0.2581], ["O", "2c", 0.5, 0, 0.131], ["I", "1a", 0, 0, 0.461], ["I", "1b", 0.5, 0.5, 0.7951]], "relaxed_in": "r²SCAN+rVV10", "before_relaxation": {"source": "a calculated one from the Open Quantum Materials Database", "space_group": "P4mm", "cell": {"a": 4.143, "c": 9.297}, "sites": [["La", "1a", 0, 0, 0], ["Ce", "1b", 0.5, 0.5, 0.2569], ["O", "2c", 0.5, 0, 0.1277], ["I", "1a", 0, 0, 0.459], ["I", "1b", 0.5, 0.5, 0.7972]]}}, "notes_on_the_results": {"notes": ["Another state ties with parallel spins, which are shown by convention.", "Through its 4 O and 4 I, La shares faces with 4 La, edges with 4 Ce, and corners with 4 La. Through its 4 O and 4 I, Ce shares faces with 4 Ce, edges with 4 La, and corners with 4 Ce.", "The strongest bonds, judged by their lengths, form layers, and the shortest contact between those is I–I at 4.22 Å.", "The formation energy is relative to double hcp La, fcc Ce, O₂ molecules and solid I₂.", "The relaxed crystal is itself among the listed phases, one from OQMD.", "The magnetic order is undecided, since the lowest states are too close to rank with confidence.", "The band gap is direct, at Γ. Both edges of the gap belong to the majority spin."]}, "run_times": {"relaxation_and_ground_state": ["The learned potential PET-MAD, first guess at the structure, which DFT may not use (6 atoms): 15 s on 4 vCPUs (Intel Xeon).", "r²SCAN+rVV10 single point, 21 runs (spin-polarised): from 21 s (6 atoms, 64 k-points) to 2.4 min (12 atoms, 36 k-points, light settings) on 4 vCPUs, summing to 23 min.", "r²SCAN+rVV10 single point, 2 runs (12 atoms, 128 k-points, spin-polarised): 70 s to 2.2 min each on 16 vCPUs (AMD EPYC).", "r²SCAN+rVV10 relaxation, 5 runs (spin-polarised): from 61 s (6 atoms, 576 k-points, 2 steps) to 3.4 min (12 atoms, 120 k-points, 4 steps) on 16 vCPUs (AMD EPYC), summing to 8.8 min.", "r²SCAN+rVV10 single point (6 atoms, 128 k-points, light settings): 9 s on 4 vCPUs (Intel Xeon).", "r²SCAN+rVV10 single point with band energies (6 atoms, 252 k-points, bands at 152 k-points, spin-polarised): 44 s on 16 vCPUs (AMD EPYC).", "r²SCAN+rVV10 single point with band energies, 2 runs (6 atoms, spin-polarised): 55 s (72 k-points, bands at 13 k-points) and 91 s (252 k-points, bands at 4 k-points) on 4 vCPUs (AMD EPYC).", "r²SCAN+rVV10+SOC single point with band energies (6 atoms, 72 k-points, bands at 13 k-points): 64 s on 16 vCPUs (AMD EPYC).", "Together these used 5.4 vCPU-hours."]}}